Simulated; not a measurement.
{"formula": "Ca3GdTi4O12", "space_group": "Pm", "property": "magnetic ground state among collinear orders", "method": {"name": "r²SCAN+U (U = 1.4 eV on Ti)", "program": "dft", "known_error": "On oxides and halides with a U in our tests, it told rightly whether a magnet has a net moment or is an antiferromagnet in 158 of 184, missed measured ordered moments by 0.3 μB on average, and gave an order to 10 of 11 that really have none. Its competing phases and elements may have used any of our builds. Put on one zero, their energies agreed within 0.13 meV per atom in nine of ten, but about one magnetic run in fifty ended in another state."}, "notes": ["The moments are spins alone, and a site's is that within a sphere whose radius is about 0.4 of its atom's shortest bond.", "A label such as Ti1 counts that element's sites, in the structure's order."], "caution": "Some of these results are doubtful; see the notes after them.", "structure": {"cell": {"a": 5.375, "b": 7.664, "c": 5.49, "beta": 90.16}, "sites": [["Ca", "1a", 0, 0, 0], ["Ca", "1a", 0.4816, 0, 0.4982], ["Ca", "1b", 0.5027, 0.5, 0.5914], ["Gd", "1b", 0.9817, 0.5, 0.0986], ["Ti", "2c", 0.4898, 0.2473, 0.0436], ["Ti", "2c", 0.9936, 0.2475, 0.5473], ["O", "1a", 0.5706, 0, 0.068], ["O", "1a", 0.9098, 0, 0.5661], ["O", "1b", 0.0741, 0.5, 0.522], ["O", "1b", 0.4035, 0.5, 0.0214], ["O", "2c", 0.1952, 0.2122, 0.2492], ["O", "2c", 0.2875, 0.2072, 0.7508], ["O", "2c", 0.703, 0.2977, 0.3318], ["O", "2c", 0.7897, 0.296, 0.8403]], "relaxed_in": "r²SCAN+U (U = 1.4 eV on Ti)", "starting_structure": "a guess, made by putting other elements into another crystal's structure, and relaxing or resizing it with learned potentials"}, "values": {"magnetic_order": "ferromagnetic", "kind_of_order_is_decided_in_this_method": true, "net_moment_μB_per_formula_unit": 6.0, "magnetisation_T": 0.31, "site_moments_μB": {"Gd": 6.85, "Ti1": -0.19, "Ti2": -0.2}, "spin_polarisation_at_fermi_level_percent": -99, "whole_band_gap_of_the_insulating_spin_eV": 3.59}, "ground_state": {"method": "r²SCAN+U", "program": "dft", "energy_above_hull_meV_per_atom": 0}, "notes_on_the_results": {"notes": ["By their coarse meshes of k-points, the list's energies can be several meV off.", "The polarisation is averaged over about 0.1 eV, and is negative since it favours the minority spin.", "This is the lowest state found from 38 collinear starts. The list's distances and energies, per Gd, are from rougher runs with fewer k-points, on the structure relaxed from parallel spins. With the full k-points, and relaxed only where that promised a gain, the best other state lies 24 meV per Gd higher. The list leaves out further states, from +17.0 up.", "The electrons with a U may settle in several states, and this is the lowest that a search found in this cell.", "The ground state's Fermi level lies about 0.6 eV above a gap of about 2.8 eV, with 1 electron between them for every 20 atoms. It is a half-metal, with its gap in the majority spin.", "The crystal comes out as a metal with its U, which suits insulators: a U favours moments, and an order of charges or orbitals that would open a gap can be missed."]}}